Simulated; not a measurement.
{"series": "direct exchange between the top two layers, as the cover changes (dopant: C; crystal: Si; face: (001)-2×1; strain: strained by +3.0% in its plane)", "what_changes": "the cover", "about": "These values are gathered from the members' own records, and the series may have further members that aren't given here. A pair of members is compared in the methods that have both. The methods disagree on it if two put it in opposite orders, each by more than any stated margin, and it's otherwise too close to tell if one is within that margin. Signs are counted likewise. A percentage is null where the mean size is within the margin. Agreement between methods doesn't show that they're right.", "quantities": [{"quantity": "the barrier from the lowest earlier minimum on the surface to the saddle, in eV", "methods_and_checks": [{"for": ["Cl", "none"], "about": "Plane-wave PAW DFT on slabs in the DFT code, with no zero-point terms. A learned potential proposed the structures, r²SCAN+rVV10 converged them, and any other method is a single point on those. This sort of step hasn't been checked against measurements. Where 17 of our saddles' energies from the gas were set against experiments, mostly for small molecules on silicon and metals, r²SCAN+rVV10 was off by 0.38 eV on average (70% of their mean size), and too low in 16. On the same structures the error was 0.30 eV (55%) in rev-vdW-DF2, 0.28 eV (51%) in RPBE. RPBE has no dispersion term, so can put a state that dispersion binds, as it does a large adsorbed molecule, far too high. The methods' agreement is therefore also counted without it."}, {"for": ["H"], "about": "Plane-wave PAW DFT on slabs in the DFT code, with no zero-point terms. A learned potential proposed the structures, r²SCAN+rVV10 converged them, and any other method is a single point on those. This sort of step hasn't been checked against measurements. Where 17 of our saddles' energies from the gas were set against experiments, mostly for small molecules on silicon and metals, r²SCAN+rVV10 was off by 0.38 eV on average (70% of their mean size), and too low in 16. On the same structures the error was 0.30 eV (55%) in rev-vdW-DF2, 0.28 eV (51%) in RPBE. RPBE has no dispersion term, so can put a state that dispersion binds, as it does a large adsorbed molecule, far too high. The methods' agreement is therefore also counted without it. A value “on a cluster” is a hybrid's on the slab, corrected to the named method on a cluster that is cut from it, and so isn't independent of that hybrid's."}], "members": [{"member": "Cl", "r²SCAN+rVV10": 2.41, "HSE06-D3(BJ)": 2.5, "rev-vdW-DF2": 2.4, "RPBE": 2.57}, {"member": "H", "note": "Its own record lists a doubt.", "r²SCAN+rVV10": 2.57, "HSE06-D3(BJ)": 2.64, "rev-vdW-DF2": 2.61, "RPBE": 2.64}, {"member": "none", "note": "Its own record lists a doubt. In one of its states a bare dimer is flat, and the methods disagree on what that costs.", "r²SCAN+rVV10": 1.32, "HSE06-D3(BJ)": 1.37, "rev-vdW-DF2": 1.36, "RPBE": 1.42}], "agreement": {"margin": 0.03, "all methods but RPBE": {"on_each_member's_sign": {"agree": 3, "disagree": 0}, "on_each_pair's_order": {"agree": 3, "disagree": 0}}, "all methods": {"on_each_member's_sign": {"agree": 3, "disagree": 0}, "on_each_pair's_order": {"agree": 3, "disagree": 0}}, "HSE06-D3(BJ) against r²SCAN+rVV10": {"on_each_member's_sign": {"agree": 3, "disagree": 0}, "on_each_pair's_order": {"agree": 3, "disagree": 0}, "mean_difference": 0.07, "mean_absolute_difference_as_percent_of_the_mean_size": 3.3, "mean_absolute_difference_in_changes_between_members_as_percent_of_their_mean_size": 3.2}, "rev-vdW-DF2 against r²SCAN+rVV10": {"on_each_member's_sign": {"agree": 3, "disagree": 0}, "on_each_pair's_order": {"agree": 3, "disagree": 0}, "mean_difference": 0.0233, "mean_absolute_difference_as_percent_of_the_mean_size": 1.4, "mean_absolute_difference_in_changes_between_members_as_percent_of_their_mean_size": 4.0}, "RPBE against r²SCAN+rVV10": {"on_each_member's_sign": {"agree": 3, "disagree": 0}, "on_each_pair's_order": {"agree": 3, "disagree": 0}, "mean_difference": 0.11, "mean_absolute_difference_as_percent_of_the_mean_size": 5.2, "mean_absolute_difference_in_changes_between_members_as_percent_of_their_mean_size": 7.2}}}, {"quantity": "the largest rise on the whole way from the reactants to the products, any desorption included, in eV", "methods_and_checks": [{"for": ["Cl", "none"], "about": "Plane-wave PAW DFT on slabs in the DFT code, with no zero-point terms. A learned potential proposed the structures, r²SCAN+rVV10 converged them, and any other method is a single point on those. This sort of step hasn't been checked against measurements. Where 17 of our saddles' energies from the gas were set against experiments, mostly for small molecules on silicon and metals, r²SCAN+rVV10 was off by 0.38 eV on average (70% of their mean size), and too low in 16. On the same structures the error was 0.30 eV (55%) in rev-vdW-DF2, 0.28 eV (51%) in RPBE. RPBE has no dispersion term, so can put a state that dispersion binds, as it does a large adsorbed molecule, far too high. The methods' agreement is therefore also counted without it."}, {"for": ["H"], "about": "Plane-wave PAW DFT on slabs in the DFT code, with no zero-point terms. A learned potential proposed the structures, r²SCAN+rVV10 converged them, and any other method is a single point on those. This sort of step hasn't been checked against measurements. Where 17 of our saddles' energies from the gas were set against experiments, mostly for small molecules on silicon and metals, r²SCAN+rVV10 was off by 0.38 eV on average (70% of their mean size), and too low in 16. On the same structures the error was 0.30 eV (55%) in rev-vdW-DF2, 0.28 eV (51%) in RPBE. RPBE has no dispersion term, so can put a state that dispersion binds, as it does a large adsorbed molecule, far too high. The methods' agreement is therefore also counted without it. A value “on a cluster” is a hybrid's on the slab, corrected to the named method on a cluster that is cut from it, and so isn't independent of that hybrid's."}], "members": [{"member": "Cl", "r²SCAN+rVV10": 2.41, "HSE06-D3(BJ)": 2.5, "rev-vdW-DF2": 2.4, "RPBE": 2.57}, {"member": "H", "note": "Its own record lists a doubt.", "r²SCAN+rVV10": 2.57, "HSE06-D3(BJ)": 2.64, "rev-vdW-DF2": 2.61, "RPBE": 2.64}, {"member": "none", "note": "Its own record lists a doubt. In one of its states a bare dimer is flat, and the methods disagree on what that costs.", "r²SCAN+rVV10": 1.32, "HSE06-D3(BJ)": 1.37, "rev-vdW-DF2": 1.36, "RPBE": 1.42}], "agreement": {"margin": 0.03, "all methods but RPBE": {"on_each_member's_sign": {"agree": 3, "disagree": 0}, "on_each_pair's_order": {"agree": 3, "disagree": 0}}, "all methods": {"on_each_member's_sign": {"agree": 3, "disagree": 0}, "on_each_pair's_order": {"agree": 3, "disagree": 0}}, "HSE06-D3(BJ) against r²SCAN+rVV10": {"on_each_member's_sign": {"agree": 3, "disagree": 0}, "on_each_pair's_order": {"agree": 3, "disagree": 0}, "mean_difference": 0.07, "mean_absolute_difference_as_percent_of_the_mean_size": 3.3, "mean_absolute_difference_in_changes_between_members_as_percent_of_their_mean_size": 3.2}, "rev-vdW-DF2 against r²SCAN+rVV10": {"on_each_member's_sign": {"agree": 3, "disagree": 0}, "on_each_pair's_order": {"agree": 3, "disagree": 0}, "mean_difference": 0.0233, "mean_absolute_difference_as_percent_of_the_mean_size": 1.4, "mean_absolute_difference_in_changes_between_members_as_percent_of_their_mean_size": 4.0}, "RPBE against r²SCAN+rVV10": {"on_each_member's_sign": {"agree": 3, "disagree": 0}, "on_each_pair's_order": {"agree": 3, "disagree": 0}, "mean_difference": 0.11, "mean_absolute_difference_as_percent_of_the_mean_size": 5.2, "mean_absolute_difference_in_changes_between_members_as_percent_of_their_mean_size": 7.2}}}, {"quantity": "the reaction energy, in eV", "methods_and_checks": [{"for": ["Cl", "none"], "about": "Plane-wave PAW DFT on slabs in the DFT code, with no zero-point terms. A learned potential proposed the structures, r²SCAN+rVV10 converged them, and any other method is a single point on those. This sort of step hasn't been checked against measurements. Where 17 of our saddles' energies from the gas were set against experiments, mostly for small molecules on silicon and metals, r²SCAN+rVV10 was off by 0.38 eV on average (70% of their mean size), and too low in 16. On the same structures the error was 0.30 eV (55%) in rev-vdW-DF2, 0.28 eV (51%) in RPBE. RPBE has no dispersion term, so can put a state that dispersion binds, as it does a large adsorbed molecule, far too high. The methods' agreement is therefore also counted without it."}, {"for": ["H"], "about": "Plane-wave PAW DFT on slabs in the DFT code, with no zero-point terms. A learned potential proposed the structures, r²SCAN+rVV10 converged them, and any other method is a single point on those. This sort of step hasn't been checked against measurements. Where 17 of our saddles' energies from the gas were set against experiments, mostly for small molecules on silicon and metals, r²SCAN+rVV10 was off by 0.38 eV on average (70% of their mean size), and too low in 16. On the same structures the error was 0.30 eV (55%) in rev-vdW-DF2, 0.28 eV (51%) in RPBE. RPBE has no dispersion term, so can put a state that dispersion binds, as it does a large adsorbed molecule, far too high. The methods' agreement is therefore also counted without it. A value “on a cluster” is a hybrid's on the slab, corrected to the named method on a cluster that is cut from it, and so isn't independent of that hybrid's."}], "members": [{"member": "Cl", "r²SCAN+rVV10": 1.18, "HSE06-D3(BJ)": 1.15, "rev-vdW-DF2": 1.09, "RPBE": 1.07}, {"member": "H", "note": "Its own record lists a doubt.", "r²SCAN+rVV10": -0.67, "HSE06-D3(BJ)": -0.72, "rev-vdW-DF2": -0.59, "RPBE": -0.67, "ωB97M-V on a cluster": -0.6}, {"member": "none", "note": "Its own record lists a doubt. In one of its states a bare dimer is flat, and the methods disagree on what that costs.", "r²SCAN+rVV10": -0.61, "HSE06-D3(BJ)": -0.63, "rev-vdW-DF2": -0.49, "RPBE": -0.46}], "agreement": {"margin": 0.03, "all methods but RPBE and ωB97M-V on a cluster": {"on_each_member's_sign": {"agree": 3, "disagree": 0}, "on_each_pair's_order": {"agree": 3, "disagree": 0}}, "all methods": {"on_each_member's_sign": {"agree": 3, "disagree": 0}, "on_each_pair's_order": {"agree": 3, "disagree": 0}}, "HSE06-D3(BJ) against r²SCAN+rVV10": {"on_each_member's_sign": {"agree": 3, "disagree": 0}, "on_each_pair's_order": {"agree": 3, "disagree": 0}, "mean_difference": -0.0333, "mean_absolute_difference_as_percent_of_the_mean_size": 4.1, "mean_absolute_difference_in_changes_between_members_as_percent_of_their_mean_size": 1.6}, "rev-vdW-DF2 against r²SCAN+rVV10": {"on_each_member's_sign": {"agree": 3, "disagree": 0}, "on_each_pair's_order": {"agree": 3, "disagree": 0}, "mean_difference": 0.0367, "mean_absolute_difference_as_percent_of_the_mean_size": 11.8, "mean_absolute_difference_in_changes_between_members_as_percent_of_their_mean_size": 11.4}, "RPBE against r²SCAN+rVV10": {"on_each_member's_sign": {"agree": 3, "disagree": 0}, "on_each_pair's_order": {"agree": 3, "disagree": 0}, "mean_difference": 0.0133, "mean_absolute_difference_as_percent_of_the_mean_size": 10.6, "mean_absolute_difference_in_changes_between_members_as_percent_of_their_mean_size": 14.1}}}]}